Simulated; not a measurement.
{"formula": "C8H16HgN6S2", "space_group": "C2/c", "property": "relaxed structure and formation energy", "method": {"name": "r²SCAN+rVV10", "program": "dft", "known_error": "On molecular and organic crystals with hydrogen in our tests, none with a Hubbard U, it put 14 formation energies 0.1 eV per atom below their measured enthalpies, and made volumes 5% too small, on average. Its competing phases and elements may have used any of our builds. Put on one zero, their energies agreed within 0.13 meV per atom in nine of ten, but about one magnetic run in fifty ended in another state."}, "notes": ["The values with spin–orbit coupling rest on a further run, with no atom moved. All the others leave it out.", "The hull is built from a list of measured and predicted phases of these elements, in the same method. Most of those were relaxed by a learned potential and then loosely by DFT, which in a few left the potential's cell as it was.", "The formation energy leaves out zero-point energy, which matters with so much hydrogen, and in our tests those of compounds rich in N–H bonds lay 0.06 to 0.19 eV per atom below their measured enthalpies.", "The cohesive energy is relative to free atoms, and not to free molecules.", "An organic compound can lie far above the hull and still keep, since its bonds change only over high barriers.", "The groups are judged by their atoms' distances, and leave out bonds to metals.", "A label such as C1 counts that element's sites, in the structure's order.", "Our list of phases has no other structure of this formula, so none was compared.", "In a crystal of molecules, the gap in r²SCAN+rVV10 was typically 35 to 45% narrower than by G₀W₀ in our tests."], "values": {"formation_energy_eV_per_atom": -0.071, "energy_above_hull_meV_per_atom": 192, "cohesive_energy_eV_per_atom": 4.15, "band_gap_eV": 3.88, "gap_is_direct": true, "least_direct_gap_eV": 3.88, "density_g_per_cm3": 2.11, "volume_Å3_per_atom": 11.01, "magnetic_order": "none", "formation_energy_with_spin_orbit_eV_per_atom": -0.073, "band_gap_with_spin_orbit_eV": 3.83, "least_direct_gap_with_spin_orbit_eV": 3.83, "covalent_groups_of_non_metals_per_formula_unit": {"CN": 2, "C3H8N2S": 2}, "dimensions_of_bonding": 0, "is_polar": false, "nearest_neighbours_Å": {"N–H": 1.02, "C–H": 1.09, "C–N": 1.16, "C–S": 1.72, "Hg–C": 2.06}, "neighbours": {"Hg": "2 C at 2.06 Å (158° apart) and 2 S at 2.77 Å [HgC₂S₂, with angles of 92, 95, 100 and 158°]", "C1": "1 N at 1.16 Å and 1 Hg at 2.06 Å (N–C–Hg 174°)", "C2 and C4": "3 H at 1.09 Å and 1 N at 1.45 Å", "C3": "2 N at 1.33 and 1.34 Å (119° apart) and 1 S at 1.72 Å", "N1 and N3": "1 H at 1.02 Å and 2 C at 1.33 to 1.45 Å (C–N–C 123 to 124°)", "N2": "1 C at 1.16 Å", "H1": "1 N at 1.02 Å, facing 1 S at 2.38 Å (N–H···S 160°)", "H2, H3, H4, H5, H6 and H7": "1 C at 1.09 Å", "H8": "1 N at 1.02 Å, facing 1 N at 1.95 Å (N–H···N 156°)", "S": "1 C at 1.72 Å and 1 Hg at 2.77 Å (C–S–Hg 96°)"}, "lowest_mixture_of_other_formulas": [{"formula": "(NH4)2S", "space_group": "Fm-3m", "share_of_atoms": 0.333, "formation_energy_eV_per_atom": -0.377, "structure_is_from": "OQMD"}, {"formula": "NH3", "space_group": "P2_13", "share_of_atoms": 0.242, "formation_energy_eV_per_atom": -0.365, "structure_is_from": "the Materials Project"}, {"formula": "C", "share_of_atoms": 0.212}, {"formula": "C3H6N6", "space_group": "P2_1/c", "share_of_atoms": 0.151, "formation_energy_eV_per_atom": -0.23}, {"formula": "HgS", "space_group": "P3_221", "share_of_atoms": 0.061, "formation_energy_eV_per_atom": -0.242, "structure_is_from": "the Materials Project"}], "energy_above_that_mixture_meV_per_atom": 192}, "structure": {"cell": {"a": 18.158, "b": 7.309, "c": 13.881, "beta": 127.93}, "sites": [["Hg", "4e", 0, 0.2383, 0.25], ["C", "8f", 0.0822, 0.2918, 0.1976], ["C", "8f", 0.1288, 0.2207, 0.6569], ["C", "8f", 0.1597, 0.1008, 0.8437], ["C", "8f", 0.1809, 0.5002, 0.9907], ["N", "8f", 0.1014, 0.176, 0.7329], ["N", "8f", 0.1324, 0.3064, 0.1731], ["N", "8f", 0.2504, 0.4112, 0.1061], ["H", "8f", 0.032, 0.1616, 0.6913], ["H", "8f", 0.0665, 0.2638, 0.568], ["H", "8f", 0.1128, 0.4649, 0.9656], ["H", "8f", 0.1593, 0.1022, 0.645], ["H", "8f", 0.1848, 0.4534, 0.9194], ["H", "8f", 0.179, 0.3332, 0.6964], ["H", "8f", 0.1898, 0.3512, 0.4989], ["H", "8f", 0.2257, 0.3582, 0.1493], ["S", "8f", 0.1184, 0.0259, 0.9204]], "relaxed_in": "r²SCAN+rVV10", "before_relaxation": {"source": "a measured one from the Crystallography Open Database", "space_group": "C2/c", "cell": {"a": 18.116, "b": 7.753, "c": 14.055, "beta": 128.53}, "sites": [["Hg", "4e", 0, 0.2159, 0.25], ["C", "8f", 0.0771, 0.2883, 0.1916], ["C", "8f", 0.1343, 0.2174, 0.6633], ["C", "8f", 0.1645, 0.0948, 0.8465], ["C", "8f", 0.1748, 0.4948, 0.9832], ["N", "8f", 0.1059, 0.165, 0.736], ["N", "8f", 0.1224, 0.3173, 0.163], ["N", "8f", 0.245, 0.4144, 0.1004], ["H", "8f", 0.051, 0.161, 0.704], ["H", "8f", 0.0788, 0.2569, 0.5832], ["H", "8f", 0.1118, 0.4747, 0.9589], ["H", "8f", 0.1629, 0.1191, 0.6532], ["H", "8f", 0.1787, 0.4449, 0.9223], ["H", "8f", 0.1803, 0.3115, 0.7046], ["H", "8f", 0.1868, 0.3808, 0.4894], ["H", "8f", 0.227, 0.372, 0.134], ["S", "8f", 0.1205, 0.022, 0.9192]]}}, "measured": ["Measured at 173 K: a = 18.116 Å, b = 7.753 Å, c = 14.055 Å and β = 128.53° (Acta Crystallographica E, 2010; COD 2228063). The relaxed volume is 5.9% smaller. In the measured cell, the relaxed fractional coordinates put every atom but H within 0.18 Å of its measured place, and every H within 0.28 Å. A measured place of H is often rough, above all where it was found with X-rays, which hardly see H and put it too near the atom that it is bonded to."], "notes_on_the_results": {"notes": ["DFT reaches this structure both by itself and after a learned potential has taken the relaxation's first steps. No distortion of lower symmetry was looked for, except any that an order of spins or orbitals brings, so the crystal may be unstable against one.", "Its volume ends 6% smaller than in the measured structure from which it began. The calculation leaves out thermal and zero-point expansion.", "The strongest bonds, judged by their lengths, form separate HgC₈N₆H₁₆S₂ groups, and the shortest contact between those is N–H at 1.95 Å. Between atoms other than H it is N–N at 2.91 Å.", "The formation energy is relative to solid Hg, graphite, N₂ molecules, H₂ molecules and orthorhombic S₈.", "No moments survive from a start with parallel spins.", "The band gap is direct, at Γ."]}, "run_times": {"relaxation_and_ground_state": ["The learned potential PET-MAD, first guess at the structure, which DFT may not use (66 atoms): 36 s on 4 vCPUs (AMD EPYC).", "r²SCAN+rVV10 single point, 3 runs (66 atoms): from 11 s (12 k-points) to 27 s (12 k-points, spin-polarised) on 16 vCPUs (Intel Xeon), summing to 64 s.", "r²SCAN+rVV10 relaxation, 5 runs (66 atoms): from 17 s (12 k-points, 10 steps) to 50 s (60 k-points, 2 steps) on 16 vCPUs, summing to 2.7 min.", "r²SCAN+rVV10 single point with band energies, 2 runs (66 atoms, 24 k-points): 7 s (bands at 5 k-points) and 56 s (bands at 50 k-points) on 16 vCPUs.", "r²SCAN+rVV10+SOC single point with band energies (66 atoms, 12 k-points, bands at 8 k-points): 44 s on 16 vCPUs (Intel Xeon).", "Together these used 91 vCPU-minutes."]}}